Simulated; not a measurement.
{"formula": "Sc4Co2Au", "space_group": "R-3m", "property": "a calculation that gave no result", "of": {"calculation": "a calculation of field gradients", "settings": {"element": "Au", "spin_orbit": false}}, "method": {"name": "a calculation of field gradients, for the crystal as relaxed in r²SCAN", "program": "dft"}, "notes": ["The remaining notes are on the crystal's structure and ground state.", "r²SCAN puts the magnetic metals Cr, Fe and Co too low in energy beside many of their compounds, so one that has been made can seem unstable, most of all where that element is among its competing phases.", "r²SCAN can give a metal moments that are too large, or that the real one lacks, and can choose the wrong order."], "caution": "The crystal's structure or ground state is in some doubt; see the notes after the results.", "structure": {"cell": {"a": 4.518, "c": 21.713}, "sites": [["Sc", "6c", 0, 0, 0.1315], ["Sc", "6c", 0, 0, 0.3838], ["Co", "6c", 0, 0, 0.2539], ["Au", "3a", 0, 0, 0]], "relaxed_in": "r²SCAN", "starting_structure": "a guess, made by putting other elements into a known structure and scaling its cell"}, "ground_state": {"method": "r²SCAN", "program": "dft", "energy_above_hull_meV_per_atom": 156, "magnetic_order": "antiferromagnetic"}, "notes_on_the_results": {"notes": ["The electrons settled in another state when they were calculated again.", "The remaining notes are on the crystal's structure and ground state.", "In its magnetic order, a distortion strains the crystal by up to 0.4% and shifts atoms by up to 0.02 Å, which is averaged out in the structure that is given."]}, "run_times": {"this_calculation": ["r²SCAN single point with electric field gradients, 3 runs (14 atoms, spin-polarised, 800 eV cutoff): from 3.8 min (432 k-points) to 14 min (784 k-points) on 16 vCPUs (AMD EPYC), summing to 25 min.", "r²SCAN single point with electric field gradients (14 atoms, 432 k-points, spin-polarised, 800 eV cutoff): 4.9 min on 32 vCPUs (AMD EPYC).", "Together these used 9.3 vCPU-hours."]}}